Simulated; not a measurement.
{"formula": "VRhAl2", "space_group": "P4/mmm", "property": "magnetic ground state among collinear orders", "method": {"name": "r²SCAN", "program": "dft", "known_error": "On metals of V to Ni other than oxides and halides in our tests, it told rightly whether a magnet has a net moment or is an antiferromagnet in 82 of 96, made strong magnets' net moments 14% too large on average, and gave moments to 13 of 22 that have no magnetic order. Its competing phases and elements may have used any of our builds. Put on one zero, their energies agreed within 0.13 meV per atom in nine of ten, but about one magnetic run in fifty ended in another state."}, "notes": ["The moments are spins alone, and a site's is that within a sphere whose radius is about 0.4 of its atom's shortest bond.", "Plain r²SCAN's moments in the antiferromagnetic metals that we tested were about right where the measured ones are large, but 1 to 2 μB too high where those are about 2 μB or less. Plain r²SCAN also gives moments, small or large, to many metals that have no magnetic order."], "caution": "Some of these results are doubtful; see the notes after them.", "structure": {"cell": {"a": 2.946, "c": 6.467}, "sites": [["V", "1a", 0, 0, 0], ["Rh", "1b", 0, 0, 0.5], ["Al", "2h", 0.5, 0.5, 0.2698]], "relaxed_in": "r²SCAN", "starting_structure": "a calculated one from the Alexandria database"}, "values": {"magnetic_order": "antiferromagnetic", "kind_of_order_is_decided_in_this_method": true, "net_moment_μB_per_formula_unit": 0.0, "site_moments_μB": {"V": [1.86, -1.86]}, "list_of_orders": [{"order": "the ground state's order (spins opposed in all of the V–V pairs at 2.95 Å and all at 6.47 Å)", "energy_meV_per_magnetic_atom": -109}, {"order": "spins opposed in all of the V–V pairs at 2.95 Å and none at 6.47 Å (1.1 μB on V)", "energy_meV_per_magnetic_atom": -19.4}, {"order": "spins opposed in half of the V–V pairs at 2.95 Å and none at 6.47 Å (0.4 μB on V)", "energy_meV_per_magnetic_atom": -0.5}, {"order": "no moments", "energy_meV_per_magnetic_atom": 0}]}, "ground_state": {"method": "r²SCAN", "program": "dft", "energy_above_hull_meV_per_atom": 70}, "notes_on_the_results": {"notes": ["By their coarse meshes of k-points, the list's energies can be several meV off.", "Spins are opposed in all of the V–V pairs at 2.95 Å and in none at 4.17 Å. The spins form alternating (111) layers, 2.0 Å apart. Only some starts reach its moments, and DFT often gives such a metal moments that the real one lacks, so this one's may not be real.", "This is the lowest state found from 14 collinear starts. The list's distances and energies, per V, are from rougher runs with fewer k-points, on one structure close to the final one. With the two compared states relaxed and with the full k-points, this state lies 68 meV per V below the state without moments."]}}